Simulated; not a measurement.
{"formula": "SrCeZn4", "space_group": "Imm2", "property": "Bader charges", "method": {"name": "r²SCAN, with Bader's analysis of the density", "program": "our DFT code", "known_error": "In our tests on over 100 crystals, our DFT code's and VASP's mean charges of an element differed by 0.01 e in the median, and by about 0.3 e at most, in perchlorates, where our DFT code's match a calculation with all the electrons."}, "notes": ["A Bader charge is not an oxidation state: in a salt it's usually smaller, and in an alloy it also counts how the atoms share the space.", "Our own script averages the atoms' charges, and gives any maximum of the density on a bond between two like atoms of a non-metal or metalloid to those atoms.", "Electrons between the atoms, as in an electride, count as an atom's unless the density has a maximum there.", "The remaining notes are on the crystal's structure and ground state.", "r²SCAN leaves the 4f electron of trivalent Ce at the Fermi level, which can make an insulator a metal. A partly filled 4f shell has several states in r²SCAN, and a calculation can end in one that is up to 0.1 eV per atom above the lowest.", "r²SCAN can give a metal moments that are too large, or that the real one lacks, and can choose the wrong order."], "values": {"mean_charges_e": {"Sr": 1.3, "Ce": 1.31, "Zn": -0.65}, "mean_basin_volumes_Å3": {"Sr": 19.4, "Ce": 24.1, "Zn": 22.8}}, "structure": {"cell": {"a": 4.603, "b": 7.621, "c": 7.679}, "sites": [["Sr", "2a", 0, 0, 0], ["Ce", "2b", 0, 0.5, 0.0743], ["Zn", "4d", 0, 0.1867, 0.3751], ["Zn", "4d", 0, 0.2939, 0.7075]], "relaxed_in": "r²SCAN", "starting_structure": "a calculated one from the Open Quantum Materials Database"}, "ground_state": {"method": "r²SCAN", "program": "our DFT code", "energy_above_hull_meV_per_atom": 12, "magnetic_order": "ferromagnetic", "kind_of_order_is_decided_in_this_method": false}, "run_times": {"this_property": ["Our DFT code, r²SCAN single point with Bader charges (12 atoms, 384 k-points, spin-polarised): 9.0 min on 16 vCPUs (Intel Xeon)."]}}